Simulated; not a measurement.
{"material": "amorphous Ti₈₆Ta₁₄ oxide", "nominal_atomic_percent": {"O": 67.43, "Ta": 4.56, "Ti": 28.01}, "how_its_cells_were_made": "The learned potential PET-MAD-S 1.6 cooled 6 melts of about 99 atoms (starting temperature 2800 to 3400 K) at 61 to 75 K/ps, with its pressure corrected to DFT's, to 45% of their starting temperature, and then to 300 K in a few ps. VASP, in r²SCAN+rVV10 without spin, then relaxed each glass's atoms and volume at 0 K. Springs kept the hot anions from pairing. So fast a quench leaves more disorder than a real glass has, and the composition may really crystallise or unmix.", "cell": "Number 1 of 6. One cell's values scatter about the glass's.", "atoms_in_the_cell": {"O": 66, "Ta": 4, "Ti": 28}, "structure": {"method": "A learned potential's quench, last relaxed in r²SCAN+rVV10 by our DFT code.", "cubic_cell_side_angstrom": 10.461, "positions_angstrom": {"O": [[0.3, 9.79, 4.04], [4.28, 9.58, 8.09], [1.42, 7.76, 2.08], [5.84, 1.8, 4.97], [8.98, 0.01, 5.77], [1.65, 4.25, 4.64], [3.41, 6.42, 3.72], [3.91, 2.17, 7.14], [8.6, 2.53, 4.8], [7.03, 3.09, 2.51], [3.24, 9.36, 3.42], [5.1, 9.81, 0.16], [4.73, 1.09, 2.42], [5.74, 9.69, 4.13], [5.08, 3.12, 0.44], [1.53, 1.16, 2.42], [0.81, 0.73, 9.32], [7.47, 9.38, 1.32], [1.34, 5.78, 6.78], [8.67, 10.13, 9.51], [0.39, 5.54, 1.19], [5.87, 7.69, 9.29], [1.46, 3.07, 0.26], [3.38, 7.58, 0.13], [8.56, 4.76, 1.11], [3.05, 5.29, 0.95], [1.46, 5.94, 9.19], [1.41, 10.4, 6.57], [9.61, 2.08, 0.37], [3.74, 5.28, 6.17], [4.44, 8.03, 5.82], [0.6, 2.07, 4.94], [7.68, 7.0, 0.16], [3.55, 7.29, 7.93], [10.41, 5.94, 4.41], [3.69, 0.0, 5.83], [6.22, 6.39, 7.21], [0.04, 3.39, 2.79], [6.87, 4.6, 9.48], [9.16, 7.83, 5.57], [5.35, 7.73, 2.14], [3.35, 1.57, 10.39], [6.97, 1.48, 0.46], [3.08, 1.95, 4.56], [10.03, 4.1, 9.29], [5.73, 5.29, 1.57], [1.63, 8.02, 5.69], [1.85, 8.97, 8.69], [8.75, 0.8, 2.79], [7.0, 9.09, 7.17], [3.66, 4.32, 8.91], [6.3, 3.93, 6.34], [6.69, 1.17, 7.77], [10.44, 10.08, 0.97], [8.19, 4.85, 4.38], [6.45, 6.92, 4.53], [9.89, 9.16, 7.69], [3.27, 3.51, 2.51], [9.24, 1.71, 7.74], [8.79, 7.35, 2.63], [2.41, 9.88, 0.75], [8.89, 6.4, 8.24], [9.81, 4.3, 6.57], [1.42, 2.68, 7.49], [10.39, 7.68, 10.36], [5.37, 4.52, 4.05]], "Ta": [[8.25, 0.03, 7.65], [4.69, 8.18, 3.86], [8.37, 6.74, 4.32], [8.55, 0.48, 0.97]], "Ti": [[1.49, 9.45, 2.5], [10.32, 5.37, 8.03], [9.27, 6.63, 1.01], [0.15, 9.32, 9.44], [6.23, 8.3, 0.65], [6.93, 3.29, 4.22], [3.32, 3.59, 0.01], [5.63, 2.26, 6.8], [10.0, 3.95, 4.85], [4.19, 5.1, 2.62], [1.85, 2.74, 3.39], [0.1, 2.38, 8.67], [4.53, 0.63, 4.2], [2.32, 1.57, 6.27], [2.87, 9.09, 6.83], [1.8, 6.61, 0.46], [10.14, 3.76, 1.04], [0.08, 9.07, 5.83], [5.44, 5.47, 5.73], [1.55, 1.14, 0.53], [5.48, 8.2, 7.5], [5.12, 1.18, 0.71], [9.62, 1.0, 4.38], [2.91, 5.68, 7.87], [3.42, 9.13, 9.82], [1.72, 6.02, 4.97], [6.7, 4.02, 0.84], [7.17, 6.22, 8.89]]}}, "density": {"method": "The volume that VASP's r²SCAN+rVV10 gave after the learned potential's quench.", "known_error": "It was 4% from the measured density (root mean square) in 45 oxide glasses and dense films.", "g_per_cm3": 4.53}, "thermal_conductivity": {"method": "Calculated by the harmonic theory of Allen and Feldman, in r²SCAN+rVV10 without spin, by our plane-wave PAW DFT code. That relaxed the cell's atoms again at its volume, to 0.003 eV/Å, and found its force constants by perturbation theory, at 500 eV and Γ. They were interpolated to 4×4×4 wavevectors, with the long-ranged forces of the Born charges. A mode's diffusivity sums its couplings to the others by the heat flux, and we gave that sum's delta function a Gaussian's standard deviation of 1.2 meV, which is four spacings of the lower half of the modes. The modes have Bose–Einstein statistics, and the structure is frozen at every temperature. Anharmonicity, the long free paths of sound waves, any electrons' heat and a film's interfaces are left out.", "known_error": "It usually reads low, and it failed its check on films. For about 55 bulk oxide glasses at room temperature, it gave a median 0.8 of the measured value, and 0.65 to 1.1 for eight in ten. About a quarter of those were measured as diffusivities, which we multiplied by our own heat capacities. For 19 oxide and nitride films the median was 0.8 too, but that range was 0.5 to 1.6, and it predicted the changes between one laboratory's films no better than assuming none. In–Zn and In–Ga–Zn oxides read 0.45 to 0.75, and no oxide of Hf or Zr could be checked. Other temperatures are nearly unchecked, and the cold values can be much lower still, as Si₃N₄'s was at 100 K.", "at_300_k_w_per_m_k": 1.13, "along_x_y_and_z_at_300_k_w_per_m_k": [1.15, 1.11, 1.14], "by_temperature_w_per_m_k": {"100 K": 0.492, "150 K": 0.734, "200 K": 0.911, "250 K": 1.04, "300 K": 1.13, "400 K": 1.25, "500 K": 1.32, "600 K": 1.36}}, "dielectric_response": {"method": "Perturbation theory in r²SCAN+rVV10 by our DFT code, on a shifted 2×2×2 mesh, with the ions' part from the harmonic modes at Γ. One soft mode can dominate that part in a cell.", "known_error": "These weren't themselves checked against measurements. In 356 oxide cells both constants were a median 2% above those of a method in VASP, whose static constant erred by about 25% against measured oxides. That one was 1.6 to 1.8 times too high for five of nine films with much La or Zr, and only 0.4 to 0.6 of the four highest measured constants, those of Nb₂O₅, SrTa₂O₆, LaLuO₃ and a bismuth borate.", "electronic_dielectric_constant": 5.44, "static_dielectric_constant": 32.7, "mean_born_charges_e": {"O": -2.7, "Ta": 7.04, "Ti": 5.36}}, "run_times": ["r²SCAN+rVV10 relaxation, perturbation theory with a field and Allen–Feldman sums in our DFT code (98 atoms): 535 s on 16 vCPUs (AMD EPYC)."]}